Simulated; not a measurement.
{"formula": "KZnNpO5", "space_group": "C2/c", "property": "orbital make-up of the electronic states", "method": {"name": "r²SCAN, with Löwdin's projections of the states", "program": "our DFT code", "known_error": "In our tests on 61 crystals, our DFT code and VASP agreed within 0.05 eV on a centre and 1 point on a share nine times in ten, but another choice of orbitals often changes a share by 10 to 60% of itself, and typically moves a centre by 0.1 eV, or by 0.3 for an early metal's d and 0.7 for a metal's p."}, "notes": ["Our DFT code projects the states on free atoms' orbitals, made orthogonal by Löwdin's method, and our own script averages over energy, so counts and shares are approximate.", "A shell's centre is the mean energy of the middle 80% of its filled states, over all its element's atoms, and its marks are the means around their 10% and 90% points. Its count includes its share of the bonds, so a formally empty shell has one too.", "What a shell has below the lowest energy that is counted, as in the 2s bands of N, O and F, is left out, so its count can be short.", "In our tests against measurement (in arXiv:1505.05245 and arXiv:2007.11150), r²SCAN put the d states of Zn and Cd 1.6 to 3.2 eV too high.", "Energies are from the valence-band top, and states are counted down to −12 eV, or −17 for K 3p and Zn 3d. A shell may have gaps between its marks, so its centre is a mean and needn't be a level. Weight in a distant band can pull a mark far out, and the centre too.", "In reality the 5f states of Np are much changed by spin–orbit coupling and by correlation, which are left out, so their figures are only a rough guide.", "The shares of the highest filled and the lowest empty state are means over any states that are degenerate with them. Those within 0.3 eV can differ, since a flatter band nearby can outweigh that state.", "The rest of the states lies in shells that aren't named, such as most elements' outer s, or in no orbital, as between the atoms. Most metals' empty p shells aren't projected on, so their neighbours' counts and shares take in part of that weight.", "The d shell of Np is wide enough to take in part of the neighbours' states, so its weight in the filled states can be too high.", "The remaining notes are on the crystal's structure and ground state.", "Where empty 5f levels set the gap, that in r²SCAN can be far narrower than a hybrid functional's, and we haven't tested it against measurement.", "With spin–orbit coupling a gap in r²SCAN is usually too narrow, so it needn't be nearer the real one than the gap without."], "values": {"filled_shells": {"K 3p": {"electrons_per_atom": 6.0, "centre_eV": -11.19, "lower_mark_eV": -11.3, "upper_mark_eV": -11.1}, "Zn 3d": {"electrons_per_atom": 9.9, "centre_eV": -4.74, "lower_mark_eV": -5.4, "upper_mark_eV": -2.3}, "Np 6d": {"electrons_per_atom": 1.7, "centre_eV": -3.35, "lower_mark_eV": -5.0, "upper_mark_eV": -2.0}, "Np 5f": {"electrons_per_atom": 3.5, "centre_eV": -2.14, "lower_mark_eV": -3.5, "upper_mark_eV": -0.7}, "O 2p": {"electrons_per_atom": 4.7, "centre_eV": -2.21, "lower_mark_eV": -4.6, "upper_mark_eV": -0.5}}, "shares_within_0.3_eV_of_the_valence_band_top_percent": {"O 2p": 79, "Np 5f": 9, "Zn 3d": 4, "the rest": 8}, "shares_within_0.3_eV_of_the_conduction_band_bottom_percent": {"Np 5f": 100}, "shares_of_the_highest_filled_state_percent": {"O 2p": 74, "Np 5f": 12, "Zn 3d": 6, "the rest": 8}, "shares_of_the_lowest_empty_state_percent": {"Np 5f": 100}}, "structure": {"cell": {"a": 7.331, "b": 9.587, "c": 8.046, "beta": 116.42}, "sites": [["K", "4e", 0, 0.3315, 0.25], ["Zn", "4e", 0, 0.6929, 0.25], ["Np", "4a", 0, 0, 0], ["O", "4e", 0, 0.0614, 0.25], ["O", "8f", 0.0861, 0.1902, 0.5995], ["O", "8f", 0.2165, 0.4368, 0.9017]], "relaxed_in": "r²SCAN", "starting_structure": "a calculated one from the Alexandria database"}, "ground_state": {"method": "r²SCAN", "program": "our DFT code", "energy_above_hull_meV_per_atom": 101, "magnetic_order": "none"}, "notes_on_the_results": {"notes": ["The highest energy at which K 3p holds most of the states is −11.06 eV, and the next band begins 5.45 eV above that."]}, "run_times": {"this_property": ["Our DFT code, r²SCAN single point with density of states (16 atoms, 100 k-points, 800-point k-mesh for the density of states): 44 s on 16 vCPUs (Intel Xeon)."]}}